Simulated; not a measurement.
{"formula": "CsCa(CO3)F", "space_group": "P-62m", "property": "effective masses", "method": {"name": "r²SCAN without spin–orbit coupling or phonons, as the bare bands' conductivity masses, averaged over each edge's carriers at 300 K", "program": "The DFT code and BoltzTraP2 26.3.1", "known_error": "We have no test on bands as narrow as its holes', whose masses depend strongly on the functional, and whose real carriers often hop as small polarons, while in our tests the electrons' masses of 12 semiconductors were 8% off HSE06's."}, "notes": ["A carrier's mass is the harmonic mean over directions.", "The distance to the next band is the least at one k-point, among the states within 0.1 eV of the edge.", "A density-of-states mass gives the effective density of states at 300 K, and can lie under the conductivity mass where a band isn't parabolic.", "The remaining notes are on the crystal's structure and ground state.", "The gap in r²SCAN is typically 20 to 30% too narrow, by our tests."], "structure": {"cell": {"a": 9.282, "c": 4.549}, "sites": [["Cs", "3f", 0.279, 0, 0], ["Ca", "3g", 0.6135, 0, 0.5], ["C", "1b", 0, 0, 0.5], ["C", "2d", "1/3", "2/3", 0.5], ["O", "3g", 0.8614, 0, 0.5], ["O", "6k", 0.2068, 0.5183, 0.5], ["F", "3f", 0.6158, 0, 0]], "relaxed_in": "r²SCAN", "starting_structure": "a measured one from the Crystallography Open Database"}, "values": {"electron_mass_mₑ": 0.58, "electron_masses_by_direction_mₑ": {"in the ab plane": 0.56, "along c": 0.6}, "electron_density_of_states_mass_mₑ": 0.57, "effective_density_of_conduction_states_at_300_K_per_cm3": 1.1e+19, "conduction_bottom_at": "Γ", "distance_to_the_next_conduction_band_eV": 0.45, "hole_mass_mₑ": 7.0, "hole_masses_by_direction_mₑ": {"in the ab plane": 5.2, "along c": 21}, "hole_density_of_states_mass_mₑ": 6.1, "effective_density_of_valence_states_at_300_K_per_cm3": 3.8e+20, "valence_top_at": "Γ", "distance_to_the_next_valence_band_eV": 0.68}, "ground_state": {"method": "r²SCAN", "program": "dft", "energy_above_hull_meV_per_atom": 0, "magnetic_order": "none"}, "run_times": {"this_property": ["r²SCAN single point with band energies (21 atoms, 45 k-points, bands at 25 k-points): 28 s on 4 vCPUs (AMD EPYC).", "r²SCAN single point with band energies, 4 runs (21 atoms, 45 k-points): from 10 s (bands at 38 k-points) to 37 s (bands at 320 k-points) on 16 vCPUs (AMD EPYC), summing to 92 s.", "BoltzTraP2, band interpolation and Boltzmann transport (21 atoms, 2 bands, 99 irreducible k-points): 2 s on 4 vCPUs (AMD EPYC).", "Together these used 27 vCPU-minutes."]}}